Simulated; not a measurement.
{"formula": "La2NpTaN6", "space_group": "P2_1/c", "property": "orbital make-up of the electronic states", "method": {"name": "r²SCAN, with Löwdin's projections of the states", "program": "our DFT code", "known_error": "In our tests on 61 crystals, our DFT code and VASP agreed within 0.05 eV on a centre and 1 point on a share nine times in ten, but another choice of orbitals often changes a share by 10 to 60% of itself, and typically moves a centre by 0.1 eV, or by 0.3 for an early metal's d and 0.7 for a metal's p."}, "notes": ["Our DFT code projects the states on free atoms' orbitals, made orthogonal by Löwdin's method, and our own script averages over energy, so counts and shares are approximate.", "A shell's centre is the mean energy of the middle 80% of its filled states, over all its element's atoms, and its marks are the means around their 10% and 90% points. Its count includes its share of the bonds, so a formally empty shell has one too.", "What a shell has below the lowest energy that is counted, as in the 2s bands of N, O and F, is left out, so its count can be short.", "Energies are from the valence-band top, and states are counted down to −12 eV. A shell may have gaps between its marks, so its centre is a mean and needn't be a level. Weight in a distant band can pull a mark far out, and the centre too.", "In reality the 5f states of Np are much changed by spin–orbit coupling and by correlation, which are left out, so their figures are only a rough guide.", "The shares of the highest filled and the lowest empty state are means over any states that are degenerate with them. Those within 0.3 eV can differ, since a flatter band nearby can outweigh that state.", "The rest of the states lies in shells that aren't named, such as most elements' outer s, or in no orbital, as between the atoms. Most metals' empty p shells aren't projected on, so their neighbours' counts and shares take in part of that weight.", "The d shells of La and Np are wide enough to take in part of the neighbours' states, so their weight in the filled states can be too high.", "The f shell of La is empty in the free atom, so its count is mixed in from other states, and its weight in the filled states depends much on the projection.", "These states are calculated without spin–orbit coupling, which would split Ta 5d.", "The remaining notes are on the crystal's structure and ground state.", "The ground state's two gaps alone don't show whether spin–orbit coupling has inverted the bands.", "With spin–orbit coupling a gap in r²SCAN is usually too narrow, unless the bands are inverted, so it needn't be nearer the real one than the gap without."], "values": {"filled_shells": {"La 5d": {"electrons_per_atom": 1.3, "centre_eV": -2.79, "lower_mark_eV": -5.8, "upper_mark_eV": -0.9}, "La 4f": {"electrons_per_atom": 0.2, "centre_eV": -1.79, "lower_mark_eV": -3.8, "upper_mark_eV": -0.4}, "Np 6d": {"electrons_per_atom": 1.9, "centre_eV": -3.53, "lower_mark_eV": -4.7, "upper_mark_eV": -2.1}, "Np 5f": {"electrons_per_atom": 3.7, "centre_eV": -2.04, "lower_mark_eV": -3.5, "upper_mark_eV": -0.8}, "Ta 5d": {"electrons_per_atom": 2.6, "centre_eV": -3.63, "lower_mark_eV": -5.2, "upper_mark_eV": -1.9}, "N 2p": {"electrons_per_atom": 3.8, "centre_eV": -2.47, "lower_mark_eV": -4.3, "upper_mark_eV": -0.6}}, "shares_within_0.3_eV_of_the_valence_band_top_percent": {"N 2p": 78, "Np 5f": 8, "La 5d": 4, "La 4f": 2, "Ta 5d": 1, "the rest": 6}, "shares_within_0.3_eV_of_the_conduction_band_bottom_percent": {"Np 5f": 96, "N 2p": 1, "La 5d": 1, "La 4f": 1, "the rest": 1}, "shares_of_the_highest_filled_state_percent": {"N 2p": 79, "Np 5f": 10, "La 5d": 3, "La 4f": 2, "the rest": 6}, "shares_of_the_lowest_empty_state_percent": {"Np 5f": 95, "La 5d": 2, "Ta 5d": 1, "La 4f": 1, "the rest": 1}}, "structure": {"cell": {"a": 5.852, "b": 5.793, "c": 10.059, "beta": 125.46}, "sites": [["La", "4e", 0.2566, 0.0206, 0.751], ["Np", "2a", 0, 0, 0], ["Ta", "2d", 0.5, 0, 0.5], ["N", "4e", 0.1713, 0.0093, 0.2511], ["N", "4e", 0.2721, 0.7229, 0.0439], ["N", "4e", 0.3177, 0.2219, 0.0411]], "relaxed_in": "r²SCAN", "starting_structure": "a calculated one from the Alexandria database"}, "ground_state": {"method": "r²SCAN", "program": "our DFT code", "energy_above_hull_meV_per_atom": 58, "magnetic_order": "none"}, "notes_on_the_results": {"notes": ["The remaining notes are on the crystal's structure and ground state.", "At its size, the gap in r²SCAN is typically 20 to 40% too narrow, by our tests, and can be under half the real one."]}, "run_times": {"this_property": ["Our DFT code, r²SCAN single point with density of states (20 atoms, 100 k-points, 700-point k-mesh for the density of states): 68 s on 16 vCPUs (Intel Xeon)."]}}